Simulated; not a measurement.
{"formula": "LaOs4Sb12", "space_group": "Im-3", "property": "sound speeds, the Debye temperature, and rough estimates of the thermal conductivity", "method": {"name": "Christoffel's equation for sound, starting from the crystal as relaxed in r²SCAN", "program": "VASP 6.6.1", "run_in": "r²SCAN", "by_quantity": ["Debye temperature, longitudinal speed of sound, transverse speed of sound: r²SCAN, from the elastic constants"], "in_general": "The elastic constants, from strained cells in the ground state's own method, give the speeds and the Debye temperature. Cahill's model gives the conductivity of a glass, and Slack's formula a rough one for the crystal, with no scattering calculated and the anharmonicity guessed from Poisson's ratio. In our test on 51 measured crystals, with r²SCAN's elastic constants, Slack's was typically off by a factor of 2.6, either way. The ground state's own program gives the stresses. Our own scripts fit the elastic constants to them, and apply the published formulas."}, "values": {"longitudinal_sound_speed_of_a_polycrystal_in_km/s": 4.5, "shear_sound_speed_of_a_polycrystal_in_km/s": 2.55, "Debye_mean_of_the_sound_speeds_in_km/s": 2.81, "highest_sound_speed_in_any_direction_in_km/s": 4.87, "lowest_sound_speed_in_any_direction_in_km/s": 2.27, "acoustic_impedance_of_a_polycrystal_in_MRayl": 42.9, "Debye_temperature_from_the_elastic_constants_in_K": 289, "least_lattice_thermal_conductivity_at_300_K_by_Cahill's_model_in_W/(m_K)": 0.6, "lattice_thermal_conductivity_at_300_K_by_Slack's_formula_in_W/(m_K)": null}, "structure": {"cell": {"a": 9.371}, "sites": [["La", "2a", 0, 0, 0], ["Os", "8c", 0.25, 0.25, 0.25], ["Sb", "24g", 0, 0.1571, 0.3402]], "relaxed_in": "r²SCAN", "starting_structure": "a calculated one from the Materials Project"}, "notes_on_the_results": {"notes": ["Sound, from the elastic constants by VASP's r²SCAN: in a polycrystal 4.50 km/s lengthwise and 2.55 in shear, from a bulk modulus of 110 GPa, a shear modulus of 61.8 GPa and a density of 9.53 g/cm³. Its acoustic impedance is 42.9 MRayl.", "The three waves' speeds in km/s are 4.87, 2.27 and 2.27 along a. Over all directions they range from 2.27 to 4.87.", "Debye temperature: 289 K, from a mean speed of 2.81 km/s, which is over the single crystal's directions and weights the slowest waves most.", "Cahill's model gives 0.60 W/(m K) at 300 K for the conductivity that its lattice would have as a glass, which is roughly the least that it could have.", "In r²SCAN it is a metal, whose electrons carry and scatter heat, so Slack's estimate is left out."]}, "run_times": {"this_calculation": ["The learned potential PET-OMat, finite-difference Hessian to precondition DFT's relaxation, 2 runs (17 atoms): 10 to 11 s each on 4 vCPUs (AMD EPYC).", "VASP, r²SCAN relaxation in a fixed cell for the elastic constants, 2 runs (17 atoms, 7×7×7 k-mesh): 1.9 h (3 steps) and 2.5 h (5 steps) on 32 vCPUs.", "Together these used 141 vCPU-hours."]}}